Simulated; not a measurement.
{"formula": "Rb2HgZn2Cl6", "space_group": "P-1", "property": "electric field gradients and quadrupole couplings", "method": {"name": "r²SCAN+rVV10", "program": "dft", "known_error": "These runs use's own PAW data, which differ from the ground state's."}, "notes": ["The gradients are for atoms at rest. Vzz is the tensor's principal value of largest size. A coupling is the size of eQVzz/h, for the isotope's tabulated quadrupole moment Q (Stone, IAEA, INDC(NDS)-0833, 2021). A site's number counts its element's sites in the structure's order.", "Spin–orbit coupling is left out, which can move the gradients at and beside Hg. In our tests it moved some heavy elements' by next to nothing, and Bi's in Bi₂Se₃ by over half.", "We haven't compared a gradient at Hg with measurement, so the known error doesn't cover it.", "The remaining notes are on the crystal's structure and ground state.", "The gap of a halide in r²SCAN+rVV10 is typically 25 to 35% too narrow, by our tests."], "caution": "Some of these results are doubtful; see the notes after them.", "structure": {"cell": {"a": 5.664, "b": 7.028, "c": 10.316, "alpha": 68.29, "beta": 61.62, "gamma": 89.24}, "sites": [["Rb", "2i", -0.0204, 0.2425, 0.2516], ["Hg", "1a", 0, 0, 0], ["Zn", "2i", 0.4613, 0.6488, 0.3474], ["Cl", "2i", 0.3818, 0.9589, 0.3474], ["Cl", "2i", 0.4494, 0.4608, 0.8441], ["Cl", "2i", 0.1642, 0.3853, 0.6047]], "relaxed_in": "r²SCAN+rVV10", "starting_structure": "a calculated one from the Alexandria database"}, "values": {"sites": {"Rb": {"Vzz_1e21_V_per_m2": 1.45, "asymmetry": 0.97, "isotope": "87Rb", "quadrupole_coupling_size_MHz": 4.69, "highest_NQR_line_MHz": 2.69}, "Hg": {"Vzz_1e21_V_per_m2": -5.51, "asymmetry": 0.84, "Vzz_axis": "at 15° to its shortest bond (to Zn)", "isotope": "201Hg", "quadrupole_coupling_size_MHz": 51.6, "highest_NQR_line_MHz": 28.6}, "Zn": {"Vzz_1e21_V_per_m2": -6.58, "asymmetry": 0.77, "isotope": "67Zn", "quadrupole_coupling_size_MHz": 19.4, "highest_NQR_line_MHz": 5.34}, "Cl1": {"Vzz_1e21_V_per_m2": 11.7, "asymmetry": 0.05, "isotope": "35Cl", "quadrupole_coupling_size_MHz": 23.2, "highest_NQR_line_MHz": 11.6}, "Cl2": {"Vzz_1e21_V_per_m2": 12.1, "asymmetry": 0.09, "isotope": "35Cl", "quadrupole_coupling_size_MHz": 23.9, "highest_NQR_line_MHz": 11.9}, "Cl3": {"Vzz_1e21_V_per_m2": -8.5, "asymmetry": 0.34, "isotope": "35Cl", "quadrupole_coupling_size_MHz": 16.8, "highest_NQR_line_MHz": 8.55}}}, "ground_state": {"method": "r²SCAN+rVV10", "program": "dft", "energy_above_hull_meV_per_atom": 56, "magnetic_order": "none"}, "notes_on_the_results": {"notes": ["Where the asymmetry is near 1, Vzz's sign and axis say little.", "The remaining notes are on the crystal's structure and ground state.", "The crystal's relaxation moved far from the starting structure."]}, "run_times": {"this_property": ["r²SCAN+rVV10 single point with electric field gradients (11 atoms, 144 k-points): 73 s on 4 vCPUs (Intel Xeon)."]}}